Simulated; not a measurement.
{"formula": "PbInSe2Br", "space_group": "P2_1/m", "property": "orbital make-up of the electronic states", "method": {"name": "r²SCAN+rVV10, with Löwdin's projections of the states", "program": "our DFT code", "known_error": "In our tests on 61 crystals, our DFT code and VASP agreed within 0.05 eV on a centre and 1 point on a share nine times in ten, but another choice of orbitals often changes a share by 10 to 60% of itself, and typically moves a centre by 0.1 eV, or by 0.3 for an early metal's d and 0.7 for a metal's p."}, "notes": ["Our DFT code projects the states on free atoms' orbitals, made orthogonal by Löwdin's method, and our own script averages over energy, so counts and shares are approximate.", "A shell's centre is the mean energy of the middle 80% of its filled states, over all its element's atoms, and its marks are the means around their 10% and 90% points. Its count includes its share of the bonds, so a formally empty shell has one too.", "Energies are from the valence-band top, and states are counted down to −17 eV. A shell may have gaps between its marks, so its centre is a mean and needn't be a level. Weight in a distant band can pull a mark far out, and the centre too.", "The shares of the highest filled and the lowest empty state are means over any states that are degenerate with them. Those within 0.3 eV can differ, since a flatter band nearby can outweigh that state.", "The rest of the states lies in shells that aren't named, such as most elements' outer s, or in no orbital, as between the atoms.", "These states are calculated without spin–orbit coupling, which would split Br 4p, In 5p, Pb 6p and Se 4p."], "caution": "The crystal's structure or ground state is in some doubt; see the notes after the results.", "structure": {"cell": {"a": 6.434, "b": 5.83, "c": 8.206, "beta": 97.36}, "sites": [["Pb", "2e", 0.255, 0.25, 0.4092], ["In", "2e", 0.0782, 0.25, 0.8526], ["Se", "2e", 0.8726, 0.25, 0.5606], ["Se", "2e", 0.933, 0.25, 0.1288], ["Br", "2e", 0.4661, 0.25, 0.8057]], "relaxed_in": "r²SCAN+rVV10", "starting_structure": "a calculated one from the Alexandria database"}, "values": {"filled_shells": {"Pb 6s": {"electrons_per_atom": 1.9, "centre_eV": -7.03, "lower_mark_eV": -8.7, "upper_mark_eV": -1.8}, "Pb 6p": {"electrons_per_atom": 1.6, "centre_eV": null, "lower_mark_eV": null, "upper_mark_eV": -0.7}, "In 5s": {"electrons_per_atom": 1.0, "centre_eV": -5.87, "lower_mark_eV": -12.5, "upper_mark_eV": -3.4}, "In 5p": {"electrons_per_atom": 1.5, "centre_eV": null, "lower_mark_eV": null, "upper_mark_eV": -1.5}, "Se 4p": {"electrons_per_atom": 4.5, "centre_eV": -1.98, "lower_mark_eV": -5.0, "upper_mark_eV": -0.5}, "Br 4p": {"electrons_per_atom": 5.4, "centre_eV": -2.44, "lower_mark_eV": -4.3, "upper_mark_eV": -1.2}}, "shares_within_0.3_eV_of_the_valence_band_top_percent": {"Se 4p": 86, "Pb 6s": 5, "Pb 6p": 3, "Br 4p": 3, "In 5p": 1, "the rest": 2}, "shares_within_0.3_eV_of_the_conduction_band_bottom_percent": {"In 5s": 38, "Se 4p": 29, "Pb 6p": 14, "In 5p": 6, "Br 4p": 5, "Pb 6s": 1, "the rest": 7}, "shares_of_the_highest_filled_state_percent": {"Se 4p": 89, "Pb 6s": 7, "Br 4p": 2, "Pb 6p": 1, "the rest": 2}, "shares_of_the_lowest_empty_state_percent": {"In 5s": 37, "Se 4p": 27, "Pb 6p": 16, "In 5p": 6, "Br 4p": 5, "Pb 6s": 1, "the rest": 8}}, "ground_state": {"method": "r²SCAN+rVV10", "program": "our DFT code", "energy_above_hull_meV_per_atom": 72, "magnetic_order": "none"}, "notes_on_the_results": {"notes": ["Part of Pb 6p lies far down, among the s bands, which pull its lower mark down to −10.8 eV, and can pull its centre too, which comes out at −2.92 eV, so neither is given as a value.", "Part of In 5p lies far down, among the s bands, which pull its lower mark down to −13.6 eV, and can pull its centre too, which comes out at −5.71 eV, so neither is given as a value.", "The remaining notes are on the crystal's structure and ground state.", "Spin–orbit coupling narrows the gap in r²SCAN+rVV10 little, if at all. In our tests on such compounds of Pb, Bi or Po, that gap was typically 20 to 30% narrower than HSE06's, which may itself be too wide."]}, "run_times": {"this_property": ["Our DFT code, r²SCAN+rVV10 single point with density of states (10 atoms, 60 k-points, 630-point k-mesh for the density of states): 57 s on 16 vCPUs (Intel Xeon)."]}}